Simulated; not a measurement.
{"formula": "Y2Ni3Si2", "space_group": "C2/m", "property": "electric field gradients and quadrupole couplings", "method": {"name": "r²SCAN", "program": "our DFT code", "known_error": "In our tests on 74 crystals, 83 quadrupole couplings of various elements lay typically 10% from the measured ones, and within 25% four times in five, though small ones can be far off."}, "notes": ["The gradients are for atoms at rest. Vzz is the tensor's principal value of largest size. A coupling is the size of eQVzz/h, for the isotope's tabulated quadrupole moment Q (Stone, IAEA, INDC(NDS)-0833, 2021). A site's number counts its element's sites in the structure's order."], "caution": "Some of these results are doubtful; see the notes after them.", "values": {"sites": {"Y": {"Vzz_1e21_V_per_m2": 7.48, "asymmetry": 0.35}, "Ni1": {"Vzz_1e21_V_per_m2": -3.68, "asymmetry": 0.06, "Vzz_axis": "at 62° to its shortest bond (to Si)", "isotope": "61Ni", "quadrupole_coupling_size_MHz": 14.4, "highest_NQR_line_MHz": 7.22}, "Ni2": {"Vzz_1e21_V_per_m2": -0.94, "asymmetry": 0.31, "Vzz_axis": "along a", "isotope": "61Ni", "quadrupole_coupling_size_MHz": 3.68, "highest_NQR_line_MHz": 1.87}, "Si": {"Vzz_1e21_V_per_m2": 1.35, "asymmetry": 0.21}}}, "structure": {"cell": {"a": 10.281, "b": 3.697, "c": 6.675, "beta": 117.51}, "sites": [["Y", "4i", 0.3677, 0, 0.2415], ["Ni", "2a", 0, 0, 0], ["Ni", "4i", 0.1451, 0, 0.4252], ["Si", "4i", 0.3569, 0, 0.7806]], "relaxed_in": "r²SCAN", "starting_structure": "a calculated one from the Alexandria database"}, "ground_state": {"method": "r²SCAN", "program": "our DFT code", "energy_above_hull_meV_per_atom": 65, "magnetic_order": "none"}, "notes_on_the_results": {"notes": ["By Löwdin's projections, Ni1's d orbitals hold 8.87 electrons, and dxy + dx²−y² − (dxz + dyz)/2 − dz² is −0.01, with z along the axis of Vzz; Ni2's d orbitals hold 8.89 electrons, and dxy + dx²−y² − (dxz + dyz)/2 − dz² is −0.11, with z along the axis of Vzz. These counts move charge from anions to cations, so they compare only between sites with like neighbours, and to about 0.03 electron. A positive imbalance makes Vzz more positive, but uneven p orbitals, which aren't counted, often outweigh it.", "The gradient at Ni1 and Ni2 is less sure than the known error says. In our repeats of gradients over 0.3 × 10²¹ V/m² that passed our other checks, our DFT code's and VASP's sizes differed by over a quarter at 17 of 48 sites of Ni and 12 of 44 of Ir, against 4% of all others.", "At Y and Si, a coarser mesh of k-points may change the gradient by up to a quarter, or by 0.04 × 10²¹ V/m² where it is small.", "The remaining notes are on the crystal's structure and ground state.", "Another structure of this formula, one built by analogy with a form of La₂Ni₃Si₂, in space group P2_1/c, lies 20 meV per atom below the crystal."]}, "run_times": {"this_property": ["Our DFT code, r²SCAN single point with electric field gradients, 2 runs (7 atoms): 12 s (1,728 k-points) and 36 s (3,600 k-points) on 16 vCPUs (AMD EPYC).", "Our DFT code, r²SCAN single point (7 atoms, 800 k-points): 14 s on 16 vCPUs (AMD EPYC).", "Together these used 17 vCPU-minutes."]}}